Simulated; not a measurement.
{"formula": "LaScRhSi2", "space_group": "I-4m2", "property": "orbital make-up of the electronic states", "method": {"name": "r²SCAN, with Löwdin's projections of the states", "program": "our DFT code", "known_error": "In our tests on 61 crystals, our DFT code and VASP agreed within 0.05 eV on a centre and 1 point on a share nine times in ten, but another choice of orbitals often changes a share by 10 to 60% of itself, and typically moves a centre by 0.1 eV, or by 0.3 for an early metal's d and 0.7 for a metal's p."}, "notes": ["Our DFT code projects the states on free atoms' orbitals, made orthogonal by Löwdin's method, and our own script averages over energy, so counts and shares are approximate.", "A shell's centre is the mean energy of the middle 80% of its filled states, over all its element's atoms, and its marks are the means around their 10% and 90% points. Its count includes its share of the bonds, so a formally empty shell has one too.", "Energies are from the Fermi level, and states are counted down to −12 eV, or −17 for La 5d, Sc 3d and Si 3p. A shell may have gaps between its marks, so its centre is a mean and needn't be a level. Weight in a distant band can pull a mark far out, and the centre too.", "Densities of states are of both spins, and are converged to about 5%, except beside narrow peaks and in dips. Those at the Fermi level are averaged over about 0.1 eV, so beside a steep edge they take in its tail.", "The rest of the states lies in shells that aren't named, such as most elements' outer s, or in no orbital, as between the atoms. Most metals' empty p shells aren't projected on, so their neighbours' counts and shares take in part of that weight.", "The d shells of La and Sc are wide enough to take in part of the neighbours' states, so their weight in the filled states and at the Fermi level can be too high.", "The f shell of La is empty in the free atom, so its count is mixed in from other states, and its weight in the filled states and at the Fermi level depends much on the projection."], "structure": {"cell": {"a": 4.199, "c": 11.108}, "sites": [["La", "2a", 0, 0, 0], ["Sc", "2c", 0, 0.5, 0.25], ["Rh", "2d", 0, 0.5, 0.75], ["Si", "4e", 0, 0, 0.3904]], "relaxed_in": "r²SCAN", "starting_structure": "a calculated one from the Alexandria database"}, "values": {"filled_shells": {"La 5d": {"electrons_per_atom": 2.3, "centre_eV": -2.28, "lower_mark_eV": -7.1, "upper_mark_eV": -0.4}, "La 4f": {"electrons_per_atom": 0.2, "centre_eV": -1.64, "lower_mark_eV": -4.8, "upper_mark_eV": -0.2}, "Sc 3d": {"electrons_per_atom": 1.9, "centre_eV": -1.93, "lower_mark_eV": -5.8, "upper_mark_eV": -0.3}, "Rh 4d": {"electrons_per_atom": 8.3, "centre_eV": -2.38, "lower_mark_eV": -3.7, "upper_mark_eV": -1.0}, "Si 3p": {"electrons_per_atom": 3.0, "centre_eV": -2.63, "lower_mark_eV": -5.6, "upper_mark_eV": -0.8}}, "states_at_the_fermi_level_per_eV_per_atom": 0.52, "mean_states_per_eV_per_atom_in_ranges_from_the_fermi_level": {"−1.5 to 0 eV": 0.78, "−0.3 to 0 eV": 0.61, "0 to 0.3 eV": 0.29, "0 to 1.5 eV": 0.49}, "shares_at_the_fermi_level_percent": {"Si 3p": 27, "Sc 3d": 26, "La 5d": 20, "Rh 4d": 16, "La 4f": 3, "the rest": 8}, "states_at_the_fermi_level_per_eV_per_atom_of_its_element": {"La 5d": 0.52, "La 4f": 0.086, "Sc 3d": 0.69, "Rh 4d": 0.42, "Si 3p": 0.35}}, "ground_state": {"method": "r²SCAN", "program": "our DFT code", "energy_above_hull_meV_per_atom": 72, "magnetic_order": "none"}, "notes_on_the_results": {"notes": ["Within 1.5 eV of the Fermi level the density of states, per eV and atom and averaged over about 0.1 eV, is highest (1.40) at the lower end of that range. Within 1.5 eV of the Fermi level it is lowest (0.21) at +0.35 eV."]}, "run_times": {"this_property": ["Our DFT code, r²SCAN single point with density of states (5 atoms, 9×9×9 k-mesh, 17×17×17 k-mesh for the density of states): 46 s on 4 vCPUs (AMD EPYC)."]}}